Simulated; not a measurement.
{"formula": "UAl2", "space_group": "Fd-3m", "property": "surface energy and work function", "of": {"face": "(1 1 0)", "terminations": ["Al, with UAl at 1.38 Å beneath it as cut", "UAl, with Al at 1.38 Å beneath it as cut"]}, "method": {"name": "r²SCAN on a slab", "program": "dft", "known_error": "In our r²SCAN tests on four faces of Fe and Ni, work functions were 0.25 to 1.0 eV too low, and Fe's mean surface energy matched measurement; other magnets' are untested."}, "notes": ["The slab was started in the crystal's magnetic order, and no other was tried at the face.", "Its f electrons can settle in other orbitals than the crystal's, which isn't checked directly. In our tests that moved a metal's surface energy by about 0.1 J/m², and made an oxide's far too high.", "The surface stress is rough: in our test on one face of a metal, it went from 0.8 to 1.9 N/m with the mesh and the thickness.", "The moments are sizes, for each element's outermost atoms, however deep those lie. Each is within a sphere whose radius is about 0.4 of its atom's shortest bond, so a change in that bond at the face changes the value by that alone.", "The cut breaks 32.6 U–Al (3.23 Å), 14.0 Al–Al (2.75 Å) and 4.7 U–U (3.37 Å) bonds per nm², for the two new faces together.", "The slab's two sides differ, so its energy and stress are their means, and any pair of numbers is in the order of the terminations.", "The slab is bare and stoichiometric. A learned potential (PET-OMat) chose its cut and starting positions, from which r²SCAN relaxed it, with its middle held. A reconstruction may have been missed, and no other thickness was tried.", "The values leave out spin–orbit coupling.", "The remaining notes are on the crystal's structure and ground state.", "A partly filled 5f shell has several states in r²SCAN, and a calculation can end in one that is up to 0.1 eV per atom above the lowest, with another gap and another ranking of the magnetic orders. In our tests, r²SCAN's volumes for metals with moments on uranium ran from 4% too small to 7% too large.", "DFT can miss strong correlation in the 5f bands of uranium, so the real states at the Fermi level may be quite different.", "r²SCAN can give a metal moments that are too large, or that the real one lacks, and can choose the wrong order."], "caution": "Some of these results are doubtful; see the notes after them.", "values": {"mean_surface_energy_J_per_m2": 1.55, "work_function_eV": [4.24, 3.51], "mean_tensile_surface_stress_averaged_over_directions_N_per_m": 1.1, "outer_atoms_move_out_from_slab_middle_A": [{"Al": -0.1}, {"U": -0.13, "Al": -0.04}], "moment_within_spheres_of_topmost_atoms_μB": [{"U": 2.42}, {"U": 2.63}], "their_moment_within_spheres_in_the_crystal_μB": [{"U": 2.43}, {"U": 2.43}]}, "structure": {"origin_choice": 2, "cell": {"a": 7.791}, "sites": [["U", "8a", 0.125, 0.125, 0.125], ["Al", "16d", 0.5, 0.5, 0.5]], "relaxed_in": "r²SCAN", "starting_structure": "a calculated one from the Materials Project", "slab": {"atoms": 24, "thickness_A": 11.0, "surface_cell": {"a": 5.51, "b": 7.79, "gamma": 90.0}}}, "ground_state": {"method": "r²SCAN", "program": "dft", "energy_above_hull_meV_per_atom": 0, "magnetic_order": "antiferromagnetic"}, "notes_on_the_results": {"notes": ["Those differ slightly, which adds to the error of any difference between the runs, and can by itself fail a check.", "Another cut of this face, which the learned potential puts about as low or lower, wasn't calculated to the end or failed a check.", "The remaining notes are on the crystal's structure and ground state.", "The ground state's moments on uranium are the spins alone, without the orbital moments that spin–orbit coupling brings. The real moments on uranium, and their order, may be quite different, and in many such metals they vanish.", "Spin–orbit coupling takes the ground state's density of states at the Fermi level from 0.87 to 1.51 per eV per atom. So large a change may come from a sharp peak, and is then unreliable."]}, "run_times": {"this_property": ["The learned potential PET-OMat, first guess at the structure, which DFT may not use (6 atoms): 17 s on 4 vCPUs (Intel Xeon).", "The learned potential PET-OMat, screening and relaxations of candidate slabs, 3 runs (at most 96 atoms): from 49 s (1 face) to 2.3 min (7 faces) on 16 vCPUs, summing to 4.0 min.", "r²SCAN relaxation in a fixed cell, 3 runs (spin-polarised, cell with vacuum): from 2.3 min (18 atoms, 49 k-points, 4 steps) to 25 min (24 atoms, 35 k-points, 4 steps) on 16 vCPUs, summing to 35 min.", "r²SCAN relaxation in a fixed cell, 2 runs (spin-polarised, cell with vacuum): 25 min (24 atoms, 35 k-points, 4 steps) and 71 min (36 atoms, 28 k-points, 6 steps) on 32 vCPUs (AMD EPYC).", "r²SCAN single point, 4 runs (spin-polarised, cell with vacuum): from 2.5 min (18 atoms, 100 k-points) to 21 min (24 atoms, 70 k-points) on 16 vCPUs, summing to 41 min.", "r²SCAN single point (36 atoms, 50 k-points, spin-polarised, cell with vacuum): 72 min on 32 vCPUs (AMD EPYC).", "r²SCAN single point, 3 runs (6 atoms, spin-polarised): from 3.1 min (1,500 k-points) to 12 min (1,680 k-points) on 4 vCPUs (AMD EPYC), summing to 23 min.", "r²SCAN single point, 3 runs (spin-polarised): from 1.7 min (12 atoms, 833 k-points) to 4.7 min (36 atoms, 49 k-points, cell with vacuum) on 16 vCPUs (AMD EPYC), summing to 10 min.", "r²SCAN relaxation in a fixed cell (36 atoms, 25 k-points, spin-polarised, cell with vacuum, 9 steps): 5.4 min on 16 vCPUs (AMD EPYC).", "r²SCAN relaxation in a fixed cell, with its SCF unconverged, 3 runs (spin-polarised, cell with vacuum): from 8.7 min (24 atoms, 35 k-points) to 60 min (36 atoms, 28 k-points, 3 steps) on 16 vCPUs (Intel Xeon), summing to 88 min.", "r²SCAN single point, with its SCF unconverged (36 atoms, 50 k-points, spin-polarised, cell with vacuum): 23 min on 16 vCPUs (AMD EPYC).", "Together these used 146 vCPU-hours.", "These runs were for 6 cuts of its faces together."]}}